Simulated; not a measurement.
{"formula": "LaSb3", "space_group": "C2/m", "property": "Bader charges", "method": {"name": "r²SCAN+rVV10, with Bader's analysis of the density", "program": "our DFT code", "known_error": "In our tests on over 100 crystals, our DFT code's and VASP's mean charges of an element differed by 0.01 e in the median, and by about 0.3 e at most, in perchlorates, where our DFT code's match a calculation with all the electrons."}, "notes": ["Sites are numbered by element in the order of the structure's list, and are given only where an element's atoms differ by 0.05 e or more.", "A Bader charge is not an oxidation state: in a salt it's usually smaller, and in an alloy it also counts how the atoms share the space.", "Our own script averages the atoms' charges, and gives any maximum of the density on a bond between two like atoms of a non-metal or metalloid to those atoms.", "Electrons between the atoms, as in an electride, count as an atom's unless the density has a maximum there.", "The values leave out spin–orbit coupling."], "structure": {"cell": {"a": 9.962, "b": 8.477, "c": 6.032, "beta": 109.85}, "sites": [["La", "4i", 0.1743, 0, 0.3129], ["Sb", "4i", 0.486, 0, 0.7545], ["Sb", "8j", 0.1317, 0.1974, 0.777]], "relaxed_in": "r²SCAN+rVV10", "starting_structure": "a calculated one from the Alexandria database"}, "values": {"mean_charges_e": {"La": 1.51, "Sb": -0.5}, "charges_of_unlike_sites_e": {"Sb1": -0.23, "Sb2": -0.64}, "mean_basin_volumes_Å3": {"La": 23.8, "Sb": 32.0}}, "ground_state": {"method": "r²SCAN+rVV10", "program": "our DFT code", "energy_above_hull_meV_per_atom": 61, "magnetic_order": "none"}, "run_times": {"this_property": ["Our DFT code, r²SCAN+rVV10 single point with Bader charges (8 atoms, 400 k-points): 21 s on 16 vCPUs (Intel Xeon)."]}}